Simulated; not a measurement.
{"formula": "C30H39N3O7", "space_group": "P1", "property": "Bader charges", "method": {"name": "r²SCAN+rVV10, with Bader's analysis of the density", "program": "our DFT code", "known_error": "In our tests on over 100 crystals, our DFT code's and VASP's mean charges of an element differed by 0.01 e in the median, and by about 0.3 e at most, in perchlorates, where our DFT code's match a calculation with all the electrons."}, "notes": ["Sites are numbered by element in the order of the structure's list, and are given only where an element's atoms differ by 0.05 e or more.", "A Bader charge is not an oxidation state: in a salt it's usually smaller, and in an alloy it also counts how the atoms share the space.", "Our own script averages the atoms' charges, and gives any maximum of the density on a bond between two like atoms of a non-metal or metalloid to those atoms.", "The remaining notes are on the crystal's structure and ground state.", "In a crystal of molecules, the gap in r²SCAN+rVV10 was typically 35 to 45% narrower than by G₀W₀ in our tests."], "structure": {"cell": {"a": 6.19, "b": 9.501, "c": 13.078, "alpha": 108.15, "beta": 93.72, "gamma": 105.88}, "sites": [["C", "1a", 0, 0, 0], ["C", "1a", -0.0022, 0.2101, 0.4821], ["C", "1a", 0.0116, 0.1353, 0.1051], ["C", "1a", 0.0273, 0.1759, 0.2974], ["C", "1a", 0.0619, 0.6381, 0.6927], ["C", "1a", 0.1133, 0.0618, 0.9157], ["C", "1a", 0.1123, 0.6107, 0.7886], ["C", "1a", 0.1392, 0.6395, 0.5063], ["C", "1a", 0.1967, 0.6154, 0.6116], ["C", "1a", 0.2974, 0.5596, 0.8048], ["C", "1a", 0.3548, 0.9486, 0.2828], ["C", "1a", 0.385, 0.5665, 0.6289], ["C", "1a", 0.4343, 0.5385, 0.7245], ["C", "1a", 0.5011, 0.59, 0.2624], ["C", "1a", 0.5065, 0.7394, 0.2411], ["C", "1a", 0.5122, 0.1394, 0.6403], ["C", "1a", 0.5418, 0.0187, 0.6727], ["C", "1a", 0.581, 0.6212, 0.3822], ["C", "1a", 0.6239, 0.4665, 0.096], ["C", "1a", 0.6599, 0.2004, 0.5781], ["C", "1a", 0.7264, 0.3597, 0.9113], ["C", "1a", 0.7206, 0.9603, 0.6437], ["C", "1a", 0.7594, 0.8902, 0.9506], ["C", "1a", 0.8211, 0.4454, 0.0324], ["C", "1a", 0.8336, 0.644, 0.3907], ["C", "1a", 0.8393, 0.1423, 0.5482], ["C", "1a", 0.8531, 0.2272, 0.0873], ["C", "1a", 0.8529, 0.5279, 0.2825], ["C", "1a", 0.869, 0.0223, 0.5821], ["C", "1a", 0.9781, 0.6103, 0.0518], ["H", "1a", 0.0155, 0.5645, 0.2564], ["H", "1a", 0.0164, 0.125, 0.8851], ["H", "1a", 0.0336, 0.6761, 0.1385], ["H", "1a", 0.0047, 0.6286, 0.8504], ["H", "1a", 0.123, 0.3886, 0.063], ["H", "1a", 0.1025, 0.9352, 0.0254], ["H", "1a", 0.1283, 0.6047, 1.0132], ["H", "1a", 0.121, 0.9644, 0.846], ["H", "1a", 0.1735, 0.2171, 0.5071], ["H", "1a", 0.1876, 0.2121, 0.1291], ["H", "1a", 0.1876, 0.5573, 0.4398], ["H", "1a", 0.2171, 0.9754, 0.3242], ["H", "1a", 0.2325, 0.7586, 0.5105], ["H", "1a", 0.2861, 0.1395, 0.9502], ["H", "1a", 0.3359, 0.5365, 0.8791], ["H", "1a", 0.3278, 0.5095, 0.2359], ["H", "1a", 0.3206, 0.9352, 0.1969], ["H", "1a", 0.3764, 0.1877, 0.6652], ["H", "1a", 0.4274, 0.9709, 0.7215], ["H", "1a", 0.4919, 0.5478, 0.5667], ["H", "1a", 0.5172, 0.038, 0.3211], ["H", "1a", 0.5017, 0.5163, 0.4005], ["H", "1a", 0.5798, 0.4989, 0.7358], ["H", "1a", 0.5419, 0.7199, 0.4371], ["H", "1a", 0.6174, 0.2421, 0.8984], ["H", "1a", 0.6258, 0.4197, 0.8802], ["H", "1a", 0.6387, 0.2955, 0.5532], ["H", "1a", 0.6544, 0.9489, 0.9202], ["H", "1a", 0.671, 0.8432, 0.008], ["H", "1a", 0.7445, 0.867, 0.6695], ["H", "1a", 0.7665, 0.7921, 0.8813], ["H", "1a", 0.8673, 0.3524, 0.8659], ["H", "1a", 0.829, 0.4136, 0.2906], ["H", "1a", 0.8171, 0.983, 0.1803], ["H", "1a", 0.8862, 0.6726, 0.0179], ["H", "1a", 0.9304, 0.7631, 0.3966], ["H", "1a", 0.9144, 0.6748, 0.6796], ["H", "1a", 1.0102, 0.978, 0.5608], ["H", "1a", 0.9932, 0.3265, 0.4894], ["O", "1a", 0.1694, 0.3048, 0.3266], ["O", "1a", 0.3607, 0.803, 0.2939], ["O", "1a", 0.4391, 0.4539, 0.0461], ["O", "1a", 0.648, 0.1823, 0.0901], ["O", "1a", 0.6277, 0.7947, 0.1855], ["O", "1a", 0.9016, 0.6149, 0.4851], ["O", "1a", 0.9265, 0.111, 0.3685], ["N", "1a", 0.6642, 0.5227, 0.2063], ["N", "1a", 0.9543, 0.3604, 0.0698], ["N", "1a", 0.9534, 0.0788, 0.1938]], "relaxed_in": "r²SCAN+rVV10", "starting_structure": "a measured one from the Crystallography Open Database"}, "values": {"mean_charges_e": {"C": 0.32, "H": 0.07, "O": -1.2, "N": -1.28}, "charges_of_unlike_sites_e": {"C1": 0.07, "C2": 0.45, "C3": 0.39, "C4": 2.12, "C5": -0.05, "C6": -0.03, "C7": -0.04, "C8": 0.49, "C9": -0.03, "C10": -0.04, "C11": 0.4, "C12": -0.05, "C13": -0.05, "C14": 0.37, "C15": 1.66, "C16": -0.04, "C17": -0.04, "C18": 0.01, "C19": 1.52, "C20": -0.05, "C21": -0.01, "C22": -0.04, "C23": -0.03, "C24": 0.41, "C25": 0.55, "C26": 0.0, "C27": 1.52, "C28": 0.34, "C29": -0.05, "C30": -0.03, "H1": 0.05, "H2": 0.0, "H3": 0.03, "H4": 0.04, "H5": 0.49, "H6": 0.01, "H7": 0.03, "H8": 0.0, "H9": 0.04, "H10": 0.07, "H11": 0.06, "H12": 0.06, "H13": 0.02, "H14": 0.04, "H15": 0.07, "H16": 0.09, "H17": 0.07, "H18": 0.05, "H19": 0.06, "H20": 0.05, "H21": 0.08, "H22": 0.07, "H23": 0.04, "H24": 0.05, "H25": 0.03, "H26": 0.02, "H27": 0.05, "H28": 0.02, "H29": 0.02, "H30": 0.05, "H31": 0.0, "H32": 0.02, "H33": 0.05, "H34": 0.5, "H35": 0.04, "H36": 0.01, "H37": 0.05, "H38": 0.04, "H39": 0.07, "O1": -1.27, "O2": -1.16, "O3": -1.25, "O4": -1.23, "O5": -1.24, "O6": -1.14, "O7": -1.14, "N1": -1.25, "N2": -1.3, "N3": -1.29}, "mean_basin_volumes_Å3": {"C": 8.9, "H": 6.4, "O": 16.1, "N": 11.8}}, "ground_state": {"method": "r²SCAN+rVV10", "program": "our DFT code", "energy_above_hull_meV_per_atom": 157, "magnetic_order": "none"}, "notes_on_the_results": {"notes": ["The basins leave out 4% of the cell, where the density is under 0.001 electrons per bohr³.", "The remaining notes are on the crystal's structure and ground state.", "Its volume ends 6% smaller than in the measured structure from which it began. The calculation leaves out thermal and zero-point expansion."]}, "run_times": {"this_property": ["Our DFT code, r²SCAN+rVV10 single point with Bader charges (79 atoms, 72 k-points): 41 s on 16 vCPUs (AMD EPYC)."]}}